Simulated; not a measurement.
{"formula": "YSc2Sn", "space_group": "P4/mmm", "property": "relaxed structure and formation energy", "method": {"name": "r²SCAN", "program": "dft", "known_error": "On alloys and other crystals with few anions or none in our tests, it missed measured formation enthalpies by 0.05 eV per atom and volumes by 1.5% on average. Its competing phases and elements may have used any of our builds. Put on one zero, their energies agreed within 0.13 meV per atom in nine of ten, but about one magnetic run in fifty ended in another state."}, "notes": ["A learned potential took the relaxation's first steps, and DFT finished it. No distortion of lower symmetry was looked for, except any that an order of spins or orbitals brings, so the crystal may be unstable against one.", "The values with spin–orbit coupling rest on a further run, with no atom moved and the spins started along c. All the others leave it out.", "The hull is built from a list of measured and predicted phases of these elements, in the same method. Most of those were relaxed by a learned potential and then loosely by DFT, which in a few left the potential's cell as it was.", "In our tests the cohesive energies of 22 transition metals missed by 0.4 eV per atom on average, and a compound carries its elements' errors in proportion.", "The states at the Fermi level are averaged over about 0.1 eV.", "r²SCAN puts grey tin, the reference for Sn, about 0.1 eV per atom too far below white tin, the metal (against the real difference in Mehl et al., arXiv:2010.07168). So a metal's formation energy can be about 0.1 eV too high for each Sn atom, as our fit to measured intermetallics also finds, with a wide scatter. That changes its energy above the hull only where elemental Sn is a competing phase.", "r²SCAN can give a metal moments that are too large, or that the real one lacks, and can choose the wrong order."], "structure": {"cell": {"a": 4.631, "c": 4.671}, "sites": [["Y", "1a", 0, 0, 0], ["Sc", "2e", 0, 0.5, 0.5], ["Sn", "1c", 0.5, 0.5, 0]], "relaxed_in": "r²SCAN", "before_relaxation": {"source": "a calculated one from the Alexandria database", "space_group": "P4/mmm", "cell": {"a": 4.626, "c": 4.618}, "sites": [["Y", "1a", 0, 0, 0], ["Sc", "2e", 0, 0.5, 0.5], ["Sn", "1c", 0.5, 0.5, 0]]}}, "values": {"formation_energy_eV_per_atom": -0.469, "energy_above_hull_meV_per_atom": 102, "cohesive_energy_eV_per_atom": 4.33, "band_gap_eV": 0.0, "states_at_fermi_level_per_eV_per_atom": 0.64, "unenhanced_sommerfeld_coefficient_mJ_per_K2_per_mol_of_atoms": 1.51, "density_g_per_cm3": 4.93, "volume_Å3_per_atom": 25.04, "magnetic_order": "ferromagnetic", "kind_of_order_is_decided_in_this_method": true, "net_moment_μB_per_formula_unit": 2.61, "formation_energy_with_spin_orbit_eV_per_atom": -0.469, "band_gap_with_spin_orbit_eV": 0.0, "states_at_fermi_level_with_spin_orbit_per_eV_per_atom": 0.65, "dimensions_of_bonding": 3, "is_polar": false, "nearest_neighbours_Å": {"Sc–Sc": 3.27, "Y–Sn": 3.27}, "neighbours": {"Y": "4 Sn at 3.27 Å and 8 Sc at 3.29 Å [cuboctahedron]", "Sc": "4 Sc at 3.27 Å, 4 Y at 3.29 Å and 4 Sn at 3.29 Å [cuboctahedron]", "Sn": "4 Y at 3.27 Å and 8 Sc at 3.29 Å [cuboctahedron]"}, "lowest_mixture_of_other_formulas": [{"formula": "YScSn", "space_group": "I4/mmm", "share_of_atoms": 0.75, "formation_energy_eV_per_atom": -0.762, "structure_is_by_analogy": true}, {"formula": "Sc", "share_of_atoms": 0.25}], "energy_above_that_mixture_meV_per_atom": 102}, "notes_on_the_results": {"notes": ["The formation energy is relative to hcp Y (ferromagnetic in r²SCAN, unlike the real metal; the moments lower that metal by about 40 meV per Y atom), hcp Sc (ferromagnetic in r²SCAN, unlike the real metal; the moments lower that metal by about 40 meV per Sc atom) and grey Sn.", "Another structure of this formula, one from Alexandria in space group Cmcm, lies 79 meV per atom below the crystal. That structure has a formation energy of −0.548 eV per atom and 26.3 Å³ per atom, and is listed with 8 atoms in its primitive cell. On its own mesh of k-points, that structure's gap is zero in r²SCAN."]}, "run_times": {"relaxation_and_ground_state": ["The learned potential PET-MAD, first guess at the structure, which DFT may not use (4 atoms): 15 s on 4 vCPUs (AMD EPYC).", "r²SCAN single point, 12 runs: from 3 s (4 atoms, 320 k-points, light settings) to 13 s (8 atoms, 160 k-points, spin-polarised, light settings) on 4 vCPUs, summing to 88 s.", "r²SCAN single point (8 atoms, 200 k-points, spin-polarised, light settings): 5 s on 16 vCPUs (AMD EPYC).", "r²SCAN relaxation (4 atoms, 360 k-points, spin-polarised, 5 steps): 7 s on 4 vCPUs (AMD EPYC).", "r²SCAN relaxation, 8 runs (spin-polarised): from 10 s (8 atoms, 180 k-points, 5 steps) to 69 s (8 atoms, 448 k-points, 5 steps) on 16 vCPUs, summing to 3.9 min.", "r²SCAN single point with band energies (4 atoms, 1,960 k-points, bands at 209 k-points, spin-polarised): 13 s on 16 vCPUs (Intel Xeon).", "r²SCAN single point with density of states (4 atoms, 1,372 k-points, spin-polarised): 14 s on 4 vCPUs (AMD EPYC).", "r²SCAN+SOC single point with density of states (4 atoms, 1,372 k-points): 25 s on 16 vCPUs (Intel Xeon).", "Together these used 82 vCPU-minutes."]}}